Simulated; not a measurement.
{"formula": "NbVW2", "space_group": "Immm", "property": "plasma frequency and Fermi velocity", "method": {"name": "r²SCAN", "program": "The DFT code and BoltzTraP2 26.3.1", "known_error": "In our tests on 28 metals, its plasma frequencies missed the measured ones by 13% in the median and were mostly too high, most of all in the magnets Fe and FeSn, at 1.7 and 2.6 times the measured."}, "notes": ["BoltzTraP2 interpolated the bands from 11534 irreducible k-points. The sums over the Fermi surface are at 300 K, without spin–orbit coupling. The plasma frequency is Drude's, unscreened. All electrons are taken to have one mean free path λ, which isn't calculated. Correlations that make electrons heavier are left out."], "values": {"plasma_frequency_eV": 7.05, "rms_fermi_velocity_1e5_m_per_s": 6.1, "resistivity_times_mean_free_path_1e-16_ohm_m2": 6.74, "lowest_plasma_frequency_eV": 6.53, "highest_plasma_frequency_eV": 7.4, "resistivity_times_mean_free_path_along_best_axis_1e-16_ohm_m2": 6.36, "resistivity_times_mean_free_path_along_worst_axis_1e-16_ohm_m2": 7.6}, "structure": {"cell": {"a": 3.145, "b": 4.497, "c": 8.877}, "sites": [["Nb", "2a", 0, 0, 0], ["V", "2c", 0.5, 0.5, 0], ["W", "4j", 0.5, 0, 0.2537]], "relaxed_in": "r²SCAN", "starting_structure": "a calculated one, made by putting other elements into a structure from the Materials Project or the Crystallography Open Database and relaxing it with the learned potential PET-OMat"}, "ground_state": {"method": "r²SCAN", "program": "dft", "energy_above_hull_meV_per_atom": 45, "magnetic_order": "none"}, "notes_on_the_results": {"notes": ["The plasma frequency is 7.40 eV along a, 7.19 along b and 6.53 along c, with a root mean square of 7.05. On their own k-mesh, these sums have 0.80 states per eV and atom at the Fermi level.", "The resistivity times λ is 6.36 × 10⁻¹⁶ Ω m² along a, 6.39 along b and 7.60 along c, with a harmonic mean of 6.74."]}, "run_times": {"this_property": ["r²SCAN single point with band energies, 6 runs (4 atoms, 800 k-points): from 9 s (bands at 210 k-points) to 13 s (bands at 320 k-points) on 4 vCPUs (AMD EPYC), summing to 65 s.", "r²SCAN single point with band energies, 8 runs (4 atoms, 800 k-points): from 8 s (bands at 1,455 k-points) to 14 s (bands at 2,307 k-points) on 16 vCPUs, summing to 77 s.", "BoltzTraP2, band interpolation and Boltzmann transport, 3 runs (4 atoms, 6 bands): from 17 s (210 irreducible k-points) to 24 s (1,455 irreducible k-points) on 4 vCPUs (AMD EPYC), summing to 65 s.", "BoltzTraP2, band interpolation and Boltzmann transport, 2 runs (4 atoms, 6 bands): 59 s (4,063 irreducible k-points) and 8.8 min (11,534 irreducible k-points) on 32 vCPUs (AMD EPYC).", "Together these used 5.7 vCPU-hours."]}}